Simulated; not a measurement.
{"formula": "MgPdAl2", "space_group": "Pnma", "property": "orbital make-up of the electronic states", "method": {"name": "r²SCAN, with Löwdin's projections of the states", "program": "our DFT code", "known_error": "In our tests on 61 crystals, our DFT code and VASP agreed within 0.05 eV on a centre and 1 point on a share nine times in ten, but another choice of orbitals often changes a share by 10 to 60% of itself, and typically moves a centre by 0.1 eV, or by 0.3 for an early metal's d and 0.7 for a metal's p."}, "notes": ["Our DFT code projects the states on free atoms' orbitals, made orthogonal by Löwdin's method, and our own script averages over energy, so counts and shares are approximate.", "A shell's centre is the mean energy of the middle 80% of its filled states, over all its element's atoms, and its marks are the means around their 10% and 90% points. Its count includes its share of the bonds, so a formally empty shell has one too.", "Energies are from the Fermi level, and states are counted down to −12 eV, or −17 for Al 3p. A shell may have gaps between its marks, so its centre is a mean and needn't be a level. Weight in a distant band can pull a mark far out, and the centre too.", "Densities of states are of both spins, and are converged to about 5%, except beside narrow peaks and in dips. Those at the Fermi level are averaged over about 0.1 eV, so beside a steep edge they take in its tail.", "The rest of the states lies in shells that aren't named, such as most elements' outer s, or in no orbital, as between the atoms. Most metals' empty p shells aren't projected on, so their neighbours' counts and shares take in part of that weight."], "values": {"filled_shells": {"Pd 4d": {"electrons_per_atom": 9.4, "centre_eV": -4.39, "lower_mark_eV": -5.6, "upper_mark_eV": -2.9}, "Al 3p": {"electrons_per_atom": 2.5, "centre_eV": -3.45, "lower_mark_eV": -7.1, "upper_mark_eV": -0.7}}, "states_at_the_fermi_level_per_eV_per_atom": 0.19, "mean_states_per_eV_per_atom_in_ranges_from_the_fermi_level": {"−1.5 to 0 eV": 0.32, "−0.3 to 0 eV": 0.23, "0 to 0.3 eV": 0.22, "0 to 1.5 eV": 0.28}, "shares_at_the_fermi_level_percent": {"Al 3p": 58, "Pd 4d": 11, "the rest": 30}, "states_at_the_fermi_level_per_eV_per_atom_of_its_element": {"Pd 4d": 0.087, "Al 3p": 0.23}}, "structure": {"cell": {"a": 14.617, "b": 7.452, "c": 5.027}, "sites": [["Mg", "4c", 0.1094, 0.25, 0.2398], ["Mg", "4c", 0.3618, 0.25, 0.9459], ["Pd", "4c", 0.1864, 0.25, 0.7254], ["Pd", "4c", 0.431, 0.25, 0.454], ["Al", "8d", 0.0366, 0.0582, 0.746], ["Al", "8d", 0.2117, 0.5561, 0.9322]], "relaxed_in": "r²SCAN", "starting_structure": "a calculated one from the Alexandria database"}, "ground_state": {"method": "r²SCAN", "program": "our DFT code", "energy_above_hull_meV_per_atom": 0, "magnetic_order": "none"}, "notes_on_the_results": {"notes": ["Within 1.5 eV of the Fermi level the density of states, per eV and atom and averaged over about 0.1 eV, is highest (0.40) at the lower end of that range. Within 1.5 eV of the Fermi level it is lowest (0.16) at +0.05 eV."]}, "run_times": {"this_property": ["Our DFT code, r²SCAN single point with density of states (32 atoms, 105 k-points, 585-point k-mesh for the density of states): 74 s on 16 vCPUs (AMD EPYC)."]}}